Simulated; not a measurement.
{"formula": "Ba2Pd3CuGe4", "space_group": "P-4m2", "property": "relaxed structure and formation energy", "method": {"name": "r²SCAN", "program": "dft", "known_error": "On alloys and other crystals with few anions or none in our tests, it missed measured formation enthalpies by 0.05 eV per atom and volumes by 1.5% on average. Its competing phases and elements may have used any of our builds. Put on one zero, their energies agreed within 0.13 meV per atom in nine of ten, but about one magnetic run in fifty ended in another state."}, "notes": ["A learned potential took the relaxation's first steps, and DFT finished it. No distortion of lower symmetry was looked for, except any that an order of spins or orbitals brings, so the crystal may be unstable against one.", "The hull is built from a list of measured and predicted phases of these elements, in the same method. Most of those were relaxed by a learned potential and then loosely by DFT, which in a few left the potential's cell as it was.", "In our tests the cohesive energies of 22 transition metals missed by 0.4 eV per atom on average, and a compound carries its elements' errors in proportion.", "The states at the Fermi level are averaged over about 0.1 eV.", "A label such as Pd1 counts that element's sites, in the structure's order.", "The formation energy is relative to bcc Ba, fcc Pd (ferromagnetic in r²SCAN, unlike the real metal; the moments lower that metal by about 10 meV per Pd atom), fcc Cu and diamond Ge.", "Our list of phases has no other structure of this formula, so none was compared."], "structure": {"cell": {"a": 4.493, "c": 10.35}, "sites": [["Ba", "2g", 0, 0.5, 0.2505], ["Pd", "1a", 0, 0, 0], ["Pd", "2g", 0, 0.5, 0.6234], ["Cu", "1b", 0.5, 0.5, 0], ["Ge", "1c", 0.5, 0.5, 0.5], ["Ge", "1d", 0, 0, 0.5], ["Ge", "2g", 0, 0.5, 0.8854]], "relaxed_in": "r²SCAN", "before_relaxation": {"source": "a calculated one from the Alexandria database", "space_group": "P-4m2", "cell": {"a": 4.523, "c": 10.475}, "sites": [["Ba", "2g", 0, 0.5, 0.2503], ["Pd", "1a", 0, 0, 0], ["Pd", "2g", 0, 0.5, 0.6249], ["Cu", "1b", 0.5, 0.5, 0], ["Ge", "1c", 0.5, 0.5, 0.5], ["Ge", "1d", 0, 0, 0.5], ["Ge", "2g", 0, 0.5, 0.8826]]}}, "values": {"formation_energy_eV_per_atom": -0.573, "energy_above_hull_meV_per_atom": 60, "cohesive_energy_eV_per_atom": 4.15, "band_gap_eV": 0.0, "states_at_fermi_level_per_eV_per_atom": 0.53, "unenhanced_sommerfeld_coefficient_mJ_per_K2_per_mol_of_atoms": 1.26, "density_g_per_cm3": 7.54, "volume_Å3_per_atom": 20.89, "magnetic_order": "none", "dimensions_of_bonding": 3, "is_polar": false, "nearest_neighbours_Å": {"Cu–Ge": 2.54, "Pd–Ge": 2.54, "Ba–Ge": 3.42}, "neighbours": {"Ba": "8 Ge (4 at 3.42 and 4 at 3.47 Å), 6 Pd at 3.43 Å and 2 Cu at 3.43 Å [1 more Ge at 3.78 Å]", "Pd1": "4 Ge at 2.54 Å, 4 Cu at 3.18 Å and 4 Ba at 3.43 Å", "Pd2": "5 Ge (4 at 2.58 and 1 at 2.71 Å) and 4 Ba at 3.43 Å", "Cu": "4 Ge at 2.54 Å, 4 Pd at 3.18 Å and 4 Ba at 3.43 Å", "Ge1 and Ge2": "4 Pd at 2.58 Å, 4 Ge at 3.18 Å and 4 Ba at 3.42 Å", "Ge3": "3 Pd (2 at 2.54 and 1 at 2.71 Å), 2 Cu at 2.54 Å and 4 Ba at 3.47 Å [1 more Ba at 3.78 Å]"}, "lowest_mixture_of_other_formulas": [{"formula": "BaPd2Ge2", "space_group": "Cmcm", "share_of_atoms": 0.7, "formation_energy_eV_per_atom": -0.717, "structure_is_from": "Alexandria"}, {"formula": "Ba2CuGe3", "space_group": "Fmmm", "share_of_atoms": 0.12, "formation_energy_eV_per_atom": -0.602, "structure_is_from": "OQMD"}, {"formula": "BaPdGe3", "space_group": "I4mm", "share_of_atoms": 0.1, "formation_energy_eV_per_atom": -0.585, "structure_is_from": "the Materials Project"}, {"formula": "Cu", "share_of_atoms": 0.08}], "energy_above_that_mixture_meV_per_atom": 60}, "notes_on_the_results": {"notes": ["No lower state came from starting with parallel or opposed spins."]}, "run_times": {"relaxation_and_ground_state": ["The learned potential PET-MAD, first guess at the structure, which DFT may not use (10 atoms): 13 s on 4 vCPUs (AMD EPYC).", "r²SCAN single point, 9 runs (10 atoms): from 13 s (192 k-points, light settings) to 35 s (192 k-points, spin-polarised, light settings) on 4 vCPUs, summing to 3.4 min.", "r²SCAN single point, 3 runs (20 atoms, spin-polarised, light settings): from 20 s (98 k-points) to 36 s (96 k-points) on 16 vCPUs (AMD EPYC), summing to 76 s.", "r²SCAN relaxation (10 atoms, 192 k-points, 5 steps): 13 s on 16 vCPUs (AMD EPYC).", "r²SCAN single point with band energies (10 atoms, 216 k-points, bands at 121 k-points): 18 s on 16 vCPUs (AMD EPYC).", "Together these used 43 vCPU-minutes."]}}